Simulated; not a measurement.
{"formula": "Bi7Ta3O18", "space_group": "P1", "property": "refractive index and optical absorption", "method": {"name": "r²SCAN with spin–orbit coupling, by independent particles, with the shift that would give HSE06's gap without the coupling, and without excitons, local fields or phonons", "program": "dft", "known_error": "In our tests it missed 15 measured gaps of compounds of Tl, Pb or Bi by 0.4 eV on average, mostly too low, and eight refractive indices were 4% too high."}, "notes": ["Each transition is smeared by 0.1 eV, which limits how well an onset is placed.", "The onsets share the error of HSE06's gap. In our tests on 25 oxides of early transition metals to which it gave 2 to 4 eV, HSE06 missed the measured gap, mostly an edge of absorption, by 0.4 eV on average, and was usually too wide.", "The remaining notes are on the crystal's structure and ground state.", "With spin–orbit coupling a gap in r²SCAN is usually too narrow, so it needn't be nearer the real one than the gap without."], "caution": "The crystal's structure or ground state is in some doubt; see the notes after the results.", "values": {"refractive_index_at_long_wavelengths": 2.37, "electronic_permittivity": 5.62, "refractive_index_at_589_nm": 2.48, "refractive_index_at_589_nm_by_polarisation": {"at 19° from c": 2.44, "at 8° from b": 2.49, "at 23° from a": 2.51}, "birefringence_at_long_wavelengths": 0.067, "birefringence_at_589_nm": 0.073, "abbe_number": 17, "onset_of_direct_absorption_at_1_per_μm_eV": 3.61, "onset_above_band_gap_eV": 0.27, "onset_of_direct_absorption_at_10_per_μm_eV": 3.99, "direct_absorption_at_589_nm_per_μm": 0, "efficiency_of_an_ideal_solar_cell_0.5_μm_thick_by_direct_absorption_percent": 0.9}, "structure": {"cell": {"a": 6.656, "b": 7.613, "c": 16.687, "alpha": 103.15, "beta": 94.25, "gamma": 90.06}, "sites": [["Bi", "1a", 0, 0, 0], ["Bi", "1a", 0.0026, 0.4813, 0.9765], ["Bi", "1a", 0.1321, 0.0335, 0.5847], ["Bi", "1a", 0.13, 0.541, 0.6197], ["Bi", "1a", 0.3002, 0.9045, 0.7991], ["Bi", "1a", 0.3578, 0.3891, 0.7959], ["Bi", "1a", 0.4679, 0.7556, 0.0162], ["Bi", "1a", 0.475, 0.2535, 0.0176], ["Bi", "1a", 0.6166, 0.8047, 0.6161], ["Bi", "1a", 0.6298, 0.2926, 0.5884], ["Bi", "1a", 0.669, 0.0986, 0.2011], ["Bi", "1a", 0.7205, 0.5941, 0.1899], ["Bi", "1a", 0.9016, 0.7033, 0.4118], ["Bi", "1a", 0.9589, 0.2158, 0.4049], ["Ta", "1a", 0.1914, 0.8428, 0.1882], ["Ta", "1a", 0.1951, 0.3411, 0.1903], ["Ta", "1a", 0.4183, 0.4611, 0.4168], ["Ta", "1a", 0.4239, 0.9565, 0.412], ["Ta", "1a", 0.8286, 0.6462, 0.7935], ["Ta", "1a", 0.8341, 0.1417, 0.7908], ["O", "1a", 0.1235, 0.579, 0.7599], ["O", "1a", 0.1284, 0.1779, 0.7781], ["O", "1a", 0.1181, 0.505, 0.4341], ["O", "1a", 0.1242, 0.9271, 0.4445], ["O", "1a", 0.1346, 0.5979, 0.2008], ["O", "1a", 0.1623, 0.3143, 0.0608], ["O", "1a", 0.1652, 0.7391, 0.0618], ["O", "1a", 0.2417, 0.0778, 0.1607], ["O", "1a", 0.2881, 0.8225, 0.6655], ["O", "1a", 0.303, 0.9275, 0.2994], ["O", "1a", 0.3085, 0.9813, 0.9653], ["O", "1a", 0.3178, 0.3677, 0.298], ["O", "1a", 0.3159, 0.472, 0.9349], ["O", "1a", 0.3338, 0.3243, 0.6476], ["O", "1a", 0.3578, 0.2192, 0.4376], ["O", "1a", 0.4573, 0.9778, 0.5374], ["O", "1a", 0.4606, 0.563, 0.5369], ["O", "1a", 0.4711, 0.6983, 0.3953], ["O", "1a", 0.491, 0.3665, 0.1561], ["O", "1a", 0.4911, 0.7873, 0.1579], ["O", "1a", 0.5479, 0.1001, 0.8021], ["O", "1a", 0.5536, 0.7029, 0.803], ["O", "1a", 0.6449, 0.038, 0.0727], ["O", "1a", 0.695, 0.0068, 0.4013], ["O", "1a", 0.6994, 0.4033, 0.4058], ["O", "1a", 0.7376, 0.5296, 0.0646], ["O", "1a", 0.7779, 0.5395, 0.6686], ["O", "1a", 0.7758, 0.1379, 0.6722], ["O", "1a", 0.7986, 0.4099, 0.8207], ["O", "1a", 0.8816, 0.7814, 0.5387], ["O", "1a", 0.8883, 0.8817, 0.764], ["O", "1a", 0.9041, 0.1603, 0.912], ["O", "1a", 0.9112, 0.8941, 0.1972], ["O", "1a", 0.9152, 0.2989, 0.2018], ["O", "1a", 0.9311, 0.7472, 0.9067], ["O", "1a", 0.9696, 0.2573, 0.5331]], "relaxed_in": "r²SCAN", "starting_structure": "a measured one from the Crystallography Open Database"}, "ground_state": {"method": "r²SCAN", "program": "dft", "energy_above_hull_meV_per_atom": 2, "magnetic_order": "none"}, "notes_on_the_results": {"notes": ["Every transition is moved up by 0.72 eV, which without the coupling would make the least direct gap 3.89 eV, as in HSE06. The coupling narrows r²SCAN's least direct gap by 0.38 eV, to 2.79 eV, which the shift makes 3.51 eV. It narrows r²SCAN's band gap by 0.33 eV, and the same change turns the 3.66 eV in HSE06 into 3.33 eV.", "Some polarisation reaches 1 per μm at 3.56 eV, and at 3.69 eV all of them do, a spread of 0.13 eV. The first polarisation lies at 41° from a and the last at 7° from b, 89° apart.", "Up to 11 eV, the mean ε₂, smoothed, has a peak of 8.5 at 5.8 eV.", "Without the coupling, by the same functional and shift, absorption would reach 1 per μm at 3.97 eV, which is 0.31 eV above its band gap of 3.66 eV; the spread between polarisations would be 0.11 eV; the index at 589 nm would be 2.41; the Abbe number would be 20.9; a film's efficiency would be 0.0%.", "The remaining notes are on the crystal's structure and ground state.", "The ground state's band edges weren't searched for again with spin–orbit coupling, so its gap with that may be too wide.", "Without spin–orbit coupling, a wide gap in r²SCAN of an oxide of Bi is typically within about 10% of the measured edge of absorption."]}, "run_times": {"this_property": ["r²SCAN single point (56 atoms, 12 k-points): 16 s on 16 vCPUs (AMD EPYC).", "HSE06 single point with band energies (56 atoms, 9 k-points, bands at 3 k-points): 4.6 min on 32 vCPUs (AMD EPYC).", "r²SCAN+SOC single point with band energies (56 atoms, 12 k-points, with a search for the band edges over many further k-points): 4.8 h on 16 vCPUs (AMD EPYC).", "r²SCAN+SOC single point with independent-particle optics (56 atoms, 9 k-points, 72-point k-mesh for the optics, 404 empty bands): 1.8 h on 32 vCPUs (AMD EPYC).", "r²SCAN single point with independent-particle optics, 2 runs (56 atoms, 202 empty bands): 12 min (9 k-points, 72-point k-mesh for the optics) and 87 min (24 k-points) on 16 vCPUs.", "Together these used 162 vCPU-hours."]}}